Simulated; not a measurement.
{"formula": "SrTi(PO4)2", "space_group": "C2/c", "property": "Bader charges", "method": {"name": "r²SCAN, with Bader's analysis of the density", "program": "our DFT code", "known_error": "In our tests on over 100 crystals, our DFT code's and VASP's mean charges of an element differed by 0.01 e in the median, and by about 0.3 e at most, in perchlorates, where our DFT code's match a calculation with all the electrons."}, "notes": ["Sites are numbered by element in the order of the structure's list, and are given only where an element's atoms differ by 0.05 e or more.", "A Bader charge is not an oxidation state: in a salt it's usually smaller, and in an alloy it also counts how the atoms share the space.", "Our own script averages the atoms' charges, and gives any maximum of the density on a bond between two like atoms of a non-metal or metalloid to those atoms.", "The remaining notes are on the crystal's structure and ground state.", "In a wide-gap oxide of Ti, V, Nb, Ta, Mo or W, the gap in r²SCAN is typically 0 to 15% below the measured edge of absorption, by our tests."], "values": {"mean_charges_e": {"Sr": 1.72, "Ti": 2.45, "P": 3.89, "O": -1.49}, "charges_of_unlike_sites_e": {"O1": -1.57, "O2": -1.49, "O3": -1.48, "O4": -1.44}, "mean_basin_volumes_Å3": {"Sr": 17.7, "Ti": 6.7, "P": 2.8, "O": 15.6}}, "structure": {"cell": {"a": 16.503, "b": 5.185, "c": 8.155, "beta": 116.66}, "sites": [["Sr", "4e", 0, 0.6837, 0.25], ["Ti", "4c", 0.25, 0.25, 0], ["P", "8f", 0.1422, 0.2375, 0.2559], ["O", "8f", 0.0482, 0.2826, 0.1037], ["O", "8f", 0.1455, 0.0227, 0.8525], ["O", "8f", 0.1654, 0.4591, 0.3986], ["O", "8f", 0.2164, 0.2307, 0.1916]], "relaxed_in": "r²SCAN", "starting_structure": "a measured one from the Crystallography Open Database"}, "ground_state": {"method": "r²SCAN", "program": "our DFT code", "energy_above_hull_meV_per_atom": 0, "magnetic_order": "none"}, "run_times": {"this_property": ["Our DFT code, r²SCAN single point with Bader charges (24 atoms, 135 k-points): 11 s on 16 vCPUs (AMD EPYC)."]}}